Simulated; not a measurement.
{"formula": "Sr2Ca5Sn3N2", "space_group": "Cmmm", "property": "plasma frequency and Fermi velocity", "method": {"name": "r²SCAN", "program": "The DFT code and BoltzTraP2 26.3.1", "known_error": "In our tests on 28 metals, its plasma frequencies missed the measured ones by 13% in the median and were mostly too high, most of all in the magnets Fe and FeSn, at 1.7 and 2.6 times the measured."}, "notes": ["BoltzTraP2 interpolated the bands from 837 irreducible k-points. The sums over the Fermi surface are at 300 K, without spin–orbit coupling. The plasma frequency is Drude's, unscreened. All electrons are taken to have one mean free path λ, which isn't calculated. Correlations that make electrons heavier are left out."], "caution": "Some of these results are doubtful; see the notes after them.", "structure": {"cell": {"a": 4.877, "b": 24.128, "c": 5.194}, "sites": [["Sr", "4i", 0, 0.4017, 0], ["Ca", "2c", 0.5, 0, 0.5], ["Ca", "4j", 0, 0.0972, 0.5], ["Ca", "4j", 0, 0.302, 0.5], ["Sn", "2a", 0, 0, 0], ["Sn", "4i", 0, 0.21, 0], ["N", "4j", 0, 0.3954, 0.5]], "relaxed_in": "r²SCAN", "starting_structure": "a calculated one from the Open Quantum Materials Database"}, "values": {"plasma_frequency_eV": 1.31, "rms_fermi_velocity_1e5_m_per_s": 4.39, "resistivity_times_mean_free_path_1e-16_ohm_m2": 136, "lowest_plasma_frequency_eV": 0.42, "highest_plasma_frequency_eV": 1.78, "resistivity_times_mean_free_path_along_best_axis_1e-16_ohm_m2": 74.4, "resistivity_times_mean_free_path_along_worst_axis_1e-16_ohm_m2": 878}, "ground_state": {"method": "r²SCAN", "program": "dft", "energy_above_hull_meV_per_atom": 10, "magnetic_order": "none"}, "notes_on_the_results": {"notes": ["The plasma frequency is 1.78 eV along a, 1.35 along c and 0.42 along b, with a root mean square of 1.31. On their own k-mesh, these sums have 0.087 states per eV and atom at the Fermi level.", "The resistivity times λ is 74.4 × 10⁻¹⁶ Ω m² along a, 133 along c and 878 along b, with a harmonic mean of 136.", "In this method it has few carriers, whose number rests on a slight overlap of the bands, so these figures are only rough.", "The remaining notes are on the crystal's structure and ground state.", "The ground state's bands, in r²SCAN, touch or overlap only slightly, and that functional can close a real gap."]}, "run_times": {"this_property": ["r²SCAN single point with band energies, 7 runs (12 atoms, 160 k-points): from 11 s (bands at 60 k-points) to 29 s (bands at 837 k-points) on 16 vCPUs (AMD EPYC), summing to 2.1 min.", "BoltzTraP2, band interpolation and Boltzmann transport, 4 runs (12 atoms, 5 bands): from 2 s (60 irreducible k-points) to 4 s (837 irreducible k-points) on 4 vCPUs (Intel Xeon), summing to 11 s.", "Together these used 35 vCPU-minutes."]}}